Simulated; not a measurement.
{"formula": "Pb7Bi4Se13", "space_group": "C2/m", "property": "refractive index and optical absorption", "method": {"name": "r²SCAN+rVV10 by independent particles, moved to HSE06's gap, without excitons, local fields, phonons or spin–orbit coupling", "program": "dft", "known_error": "In our test on PbTe, whose gap spin–orbit coupling nearly closes, this method falsely made it a solar cell of 28% efficiency."}, "notes": ["If p, d or f levels of Pb and Bi form a band edge, spin–orbit coupling mixes them, which can brighten a weak or forbidden transition, though not one that parity forbids, and can shrink the spread between polarisations.", "The onsets share the error of HSE06's gap. In our tests on 56 compounds of Tl, Pb or Bi, HSE06 without spin–orbit coupling missed the measured gap by 0.5 eV on average, and was usually too wide.", "Coordinates of k are in the reciprocal axes of the conventional cell.", "The remaining notes are on the crystal's structure and ground state.", "The ground state's band edges weren't searched for again with spin–orbit coupling, so its gap with that may be too wide. The ground state's two gaps alone don't show whether spin–orbit coupling has inverted the bands.", "Without spin–orbit coupling, the gap in r²SCAN+rVV10 of a compound of Pb, Bi or Po can be far wider than the real one, as it is in PbTe and Bi₂Te₃.", "With spin–orbit coupling a gap in r²SCAN+rVV10 is usually too narrow, unless the bands are inverted, so it needn't be nearer the real one than the gap without."], "caution": "Some of these results are doubtful; see the notes after them.", "values": {"refractive_index_at_long_wavelengths": 3.98, "electronic_permittivity": 15.8, "refractive_index_at_589_nm": 5.47, "refractive_index_at_589_nm_by_polarisation": {"nearly perpendicular to the ab plane": 4.85, "at 4° from a": 5.67, "along b": 5.88}, "birefringence_at_long_wavelengths": 0.441, "birefringence_at_589_nm": 1.029, "abbe_number": null, "onset_of_direct_absorption_at_1_per_μm_eV": 1.38, "onset_above_band_gap_eV": 0.42, "onset_of_direct_absorption_at_10_per_μm_eV": 1.82, "direct_absorption_at_589_nm_per_μm": 27, "efficiency_of_an_ideal_solar_cell_0.5_μm_thick_by_direct_absorption_percent": 21.5}, "structure": {"cell": {"a": 14.072, "b": 4.229, "c": 23.654, "beta": 96.79}, "sites": [["Pb", "2a", 0, 0, 0], ["Pb", "4i", 0.1472, 0, 0.5414], ["Pb", "4i", 0.2611, 0, 0.2844], ["Pb", "4i", 0.4799, 0, 0.163], ["Bi", "4i", 0.2571, 0, 0.9138], ["Bi", "4i", 0.4407, 0, 0.6234], ["Se", "2d", 0, 0.5, 0.5], ["Se", "4i", 0.0784, 0, 0.6518], ["Se", "4i", 0.1207, 0, 0.1178], ["Se", "4i", 0.1514, 0, 0.8071], ["Se", "4i", 0.2082, 0, 0.408], ["Se", "4i", 0.3672, 0, 0.0402], ["Se", "4i", 0.3834, 0, 0.7314]], "relaxed_in": "r²SCAN+rVV10", "starting_structure": "a calculated one from the Materials Project"}, "measured": ["The measured optical gap is 0.23 eV, at an unstated temperature, by diffuse reflectance, taken here to be of the form with space group C2/m (Olvera et al., Inorganic Chemistry, 2014).", "A measured optical gap includes the effect of vibrations, which usually narrow it, by as much as 1 eV in the widest gaps. The exciton's binding lowers it too, and only some calculations include that. It can lie above a calculated one where the gap is indirect or forbidden, or where it is read from a Tauc plot, which depends on the kind of transition that is assumed."], "ground_state": {"method": "r²SCAN+rVV10", "program": "dft", "energy_above_hull_meV_per_atom": 6, "magnetic_order": "none"}, "notes_on_the_results": {"notes": ["Spin–orbit coupling takes much of HSE06's gap, so this spectrum, which lacks it, may be far from the real one.", "Every transition is moved up by 0.18 eV, which makes the least direct gap 0.95 eV, as in HSE06. That is also its band gap.", "The transition across r²SCAN+rVV10's least direct gap, at the zone-boundary point k = (1, 0, −0.5), is weak: its Kane energy 2|p|²/m is 0.16 eV, as a mean over polarisations. The first transition at that point whose mean Kane energy is 1 eV or more lies 0.32 eV higher.", "Direct absorption that is under 1 per μm, but can still matter in a thick piece, begins at the least direct gap of 0.95 eV.", "Some polarisation reaches 1 per μm at 1.31 eV, and at 1.62 eV all of them do, a spread of 0.31 eV. The first polarisation lies at 26° from a and the last at 23° from c, 81° apart.", "Up to 8 eV, the mean ε₂, smoothed by 0.1 eV, has a peak of 36 at 2.8 eV.", "Light of 589 nm lies above the direct gap, so the index there is the real part of a complex one, which we haven't tested and which can change fast with the wavelength. The mean index rises by 0.4181 from 656 to 486 nm, for an Abbe number of 10.7, which doesn't count, since the crystal absorbs at or near those wavelengths.", "Sunlight (AM1.5G) offers 50.9 mA/cm² above the band gap of 0.95 eV, of which a film 500 nm thick on a mirror, with no reflection at its front, absorbs 35.8. With only the radiative loss of a perfect absorber with that gap, a film's efficiency would be 21.5%.", "Spin–orbit coupling, which is left out, narrows the least direct gap by 0.62 eV, and may move the onsets by as much. A solar cell's efficiency could be far from this one.", "Spin–orbit coupling may invert these bands, which would make this spectrum's edge false."]}, "run_times": {"this_property": ["HSE06 single point with band energies (24 atoms, 20 k-points, bands at 7 k-points): 2.7 min on 32 vCPUs (AMD EPYC).", "r²SCAN+rVV10 single point with independent-particle optics, 2 runs (24 atoms, 48 k-points): 48 s (1 k-point for the optics, 38 empty bands) and 28 min (123 empty bands, k·p interpolation between the k-points) on 16 vCPUs (AMD EPYC).", "Together these used 9.2 vCPU-hours."]}}